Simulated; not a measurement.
{"subject": "A step of wet etching: the Ta–O bond of TaO(OH)₂–OTaO(OH)₂, attacked in water by HF₂⁻, with 2 further water molecules", "context": "The cluster is a free molecule that stands for one site of Ta₂O₅, with no lattice to hold it. A metal starts with at most four neighbours here, fewer than it has in many solids, and so may react far more easily than its film. Its levels include its uptake of water, which is taken to be fast, so they aren't like for like with a nonmetal's. It can take up only the case's own few waters, which it shares with any second metal, so it may still have too few. The etchant is met in buffered and dilute HF. Clusters and etchants are crossed systematically, so this needn't be a workable etch, and one step's rate isn't a film's etch rate.", "cluster_smiles": "[O]=[Ta]([OH])([OH])[O:2][Ta:1](=[O])([OH])[OH]", "etchant_smiles": "[F-:3].F", "numbered_atoms": "1 is the centre, 2 leaves it, and 3 or an atom like it attacks. Protons on N, O, S and halogens are free to move, so the names are of the starting forms.", "total_charge": -1, "method": {"search": "A learned potential (OrbMol-v2), with a correction for the solvent that we fitted to DFT, searched at random for the complexes, intermediates and saddles, with protons passing directly or by way of the other molecules. It kept only paths on which the named etchant breaks the named bond, though a water may bind the centre too, and which leave the cluster's other bonds whole. So an attack by another of the molecules, on another bond or on a capping group may be faster. It also left out structures with a further bridge to a metal, which can be much lower. Most of that search ran on a quicker network that we taught to copy the potential, which then refined the lowest. A second search tried more of the waters on each metal, and other ways of sharing them and their protons, at the minima and saddles of the likelier paths, and a third did so again at those that then seemed to decide the barrier. DFT converged those that seemed clearly lower, and ωB97M-V chose among them. B3LYP-D4 binds each of a metal's ligands about 10 kJ/mol more weakly than ωB97M-V. That, and its liking for H₃O⁺, were then allowed for in choosing those forms, the paths and the side wells. All structures are closed shells, so no path by way of radicals, or of the solid's own electrons and holes, was searched.", "structures_and_vibrations": "B3LYP-D4 in PySCF, in a C-PCM continuum of water with SMD's radii (but at least 2 Å for metals), then converged the lowest candidates, followed each saddle downhill to both its ends by relaxations in short steps, and gave the vibrations, by differences of its forces. Its basis is def2-SVP on H to F, and def2-TZVP on heavier atoms without the main groups' f functions, with diffuse functions on N, chalcogens and halogens. Every structure, vibration and energy here is from DFT or beyond. ", "energies": "Final energies are single points by PySCF, in the def2-TZVPD basis with density fitting, in SMD's continuum of water at 25 °C, with SMD18's radii for Br and I and at least 2 Å for each metal. Elements past Kr have def2's scalar-relativistic core potentials, and there is no other relativity, no spin–orbit coupling and no counterpoise correction. The second continuum is C-PCM, with 1.2 times the van der Waals radii (1.32 Å for H, and at least 2.4 Å for metals) and no surface tensions. The values in a vacuum are on the same structures. There most ions with two or more negative charges don't bind their last electrons, which only the basis holds in. CCSD(T) is a composite estimate of its basis limit in a vacuum, with ωB97M-V's solvation energy added: Hartree–Fock in quadruple zeta, MP2's correlation extrapolated from triple and quadruple zeta (both by PySCF), and Psi4's DLPNO-CCSD(T) less its local MP2 in triple zeta, with its normal cut-offs, but for a tight one on pairs and looser ones on triples. The bases are jun-cc-pV(n+d)Z for H, B to F and Al to Cl, cc-pwCVnZ for the d block, and aug-cc-pwCVnZ less its highest diffuse shell for the heavier p block, with core potentials from Cu on. The d block's outer cores and the heavier p block's d shells are correlated, and other cores are frozen. On 14 small reactions of ours, the local approximation was 0.014 eV (0.6% of their mean size) from canonical CCSD(T) on average, and at most 0.04 eV (3%), and bound every complex a little too weakly.", "charges_and_bond_orders": "Charges, Wiberg's bond orders (both in intrinsic atomic orbitals) and frontier levels are ωB97M-V's in SMD. Atoms are numbered by their lines in that point's own structure, and angles are in degrees.", "free_energies": "A free energy adds to each method's energy the zero-point and thermal terms of a rigid rotor and harmonic oscillator, with Grimme's free-rotor entropy for soft modes, at 1 mol/L. Each state is the lowest arrangement that was found for it, with no symmetry number or entropy of conformers, so values are for one bond. Changes of conformer and of hydrogen bonds, the moves of protons away from an intermediate's centre or within the reactants' and products' complexes, and a metal's uptake of water are all taken to be fast.", "barriers_and_rates": "The barrier is the largest rise in free energy along the path, from the separate reactants, their complex, or any intermediate that is reached before that rise's top. B3LYP-D4, with estimated thermal terms, judges which minima off the path are so reached. But where such a minimum seemed deep enough to raise the barrier, and its way in lay within about 30 kJ/mol of that top, ωB97M-V at 25 °C settles it for all methods. Every method's barrier is along the path that is lowest by ωB97M-V, which needn't be its own lowest. Rates are Eyring's, with no tunnelling or recrossing. The continuum is that of pure water at 25 °C at every temperature, which is a rough stand-in for a hot or concentrated bath, and its own entropy is counted in the energy. Bringing molecules together costs a gas's entropy here, so a barrier from the separate reactants probably grows too fast with temperature, by roughly 15 kJ/mol in 100 K, and these rates give no reliable activation energy."}, "known_errors": "These calculations missed their check against measurements, in every method. On 31 measured rates of molecules in water, ωB97M-V's barriers are 13 kJ/mol (17%) off on average, which is over a hundredfold in rate. It orders 49 of 53 clearly different pairs of molecules' rates rightly, but its differences are about as far off as the measured ones are large. Against 19 etch rates of Si, Ge and their compounds, each taken as one site's barrier, it's 27 kJ/mol (30%) off, and orders only 16 of 21 clear pairs rightly, so it doesn't predict selectivities. Its 22 activation energies are 30 kJ/mol (51%) too low on average. No molecule tested an oxidation, fluoride's attack on Si, or any bond of Si or Ge but Si–O, and nothing tested HfO₂, ZrO₂, a low-k film or any III–V compound but AlN. For metals, ωB97M-V's barriers are 15 kJ/mol (29%) too low on average for eight exchanges on dissolved Al and Ga. Against nine etch rates of metals' oxides they are 44 (54%) too low, and order only 8 of 14 clear pairs rightly. In our own tests, three new searches in place of the one, with an earlier and less thorough way of following them up, moved 102 barriers by 4 kJ/mol (6%) on average, 13 of them by over 10, and by at most 26. Converging and vibrating the structures again in a triple-zeta basis on every atom moved 21 smaller cases' barriers by 1.2 kJ/mol (1.4%) on average, and by at most 4. The forces leave out the grid's response. Adding it, on a finer grid, moved 34 structures' free energies by 0.3 kJ/mol on average (0.4% of a typical barrier), and by at most 3.", "separate_reactants": {"about": "The zero of every level is the cluster alone at 1 mol/L, and the etchant together with its waters at 1 mol/L, each in the continuum. Its metal has taken up no more water there, so the other levels include any that it then binds. The etchant's waters are arranged as in a further search, for forms with fewer hydrogen bonds, whose softer vibrations lower the free energy. ", "cluster": {"centre": "Ta6", "centre's_charge": 2.02, "centre's_neighbours": [{"atoms": "Ta6–O5", "group": "O(Ta), which leaves", "length_ang": 1.925, "bond_order": 0.86, "charge": -0.82, "hydrogen_bonds_accepted": 0}, {"atoms": "Ta6–O7", "group": "O", "length_ang": 1.758, "bond_order": 1.72, "charge": -0.82, "hydrogen_bonds_accepted": 0, "angle_from_the_leaving_atom": 108}, {"atoms": "Ta6–O8", "group": "OH", "length_ang": 1.923, "bond_order": 0.92, "charge": -0.82, "hydrogen_bonds_accepted": 0, "angle_from_the_leaving_atom": 110}, {"atoms": "Ta6–O9", "group": "OH", "length_ang": 1.923, "bond_order": 0.91, "charge": -0.82, "hydrogen_bonds_accepted": 0, "angle_from_the_leaving_atom": 110}], "highest_filled_eV": -11.182, "lowest_empty_eV": 0.544}, "etchant_with_its_waters": {"molecules": "HF₂⁻ + 2 H₂O", "highest_filled_eV": -11.267, "imaginary_modes_counted_as_real_per_cm": ["16i", "4i"]}}, "mechanism": "binding first: the metal takes a new group, beside its waters or in place of one, and the bond breaks afterwards", "lowest_path_found": [{"point": "the reactants' complex", "molecules": "Ta₂H₈O₉ + F⁻ + HF", "free_energy_at_25_C_kJ_per_mol": {"ωB97M-V": -32.2, "PBE0-D3(BJ)": -25.6, "r²SCAN-D4": -45.1, "LC-ωPBE-D3(BJ)": -31.3, "ωB97M-V in C-PCM": -78.5}, "energy_without_thermal_terms_by_ωB97M-V_kJ_per_mol": -105.5, "centre": "Ta6", "centre's_charge": 2.02, "centre's_neighbours": [{"atoms": "Ta6–O5", "group": "O(Ta), which leaves", "length_ang": 1.963, "bond_order": 0.76, "charge": -0.81, "hydrogen_bonds_accepted": 0}, {"atoms": "Ta6–O7", "group": "OH", "length_ang": 1.936, "bond_order": 0.91, "charge": -0.81, "hydrogen_bonds_accepted": 0, "angle_from_the_leaving_atom": 171}, {"atoms": "Ta6–O8", "group": "OH", "length_ang": 1.951, "bond_order": 0.85, "charge": -0.86, "hydrogen_bonds_accepted": 0, "angle_from_the_leaving_atom": 86}, {"atoms": "Ta6–O9", "group": "OH", "length_ang": 1.896, "bond_order": 1.0, "charge": -0.83, "hydrogen_bonds_accepted": 0, "angle_from_the_leaving_atom": 93}, {"atoms": "Ta6–O13", "group": "OH", "length_ang": 1.958, "bond_order": 0.84, "charge": -0.87, "hydrogen_bonds_accepted": 0, "angle_from_the_leaving_atom": 86}]}, {"point": "saddle 1", "what": "Between the two ends of its descents, Ta6–F10 forms and H19 moves from F10 to F11.", "unstable_mode_per_cm": "203i", "that_mode_mostly_changes": ["Ta6–F10"], "free_energy_at_25_C_kJ_per_mol": {"ωB97M-V": -36.3, "PBE0-D3(BJ)": -16.9, "r²SCAN-D4": -41.1, "LC-ωPBE-D3(BJ)": -29.3, "ωB97M-V in C-PCM": -78.9}, "energy_without_thermal_terms_by_ωB97M-V_kJ_per_mol": -114.2, "note": "By ωB97M-V, with the thermal terms, it lies under a neighbouring minimum, and so is no barrier from that side.", "centre": "Ta6", "centre's_charge": 1.95, "centre's_neighbours": [{"atoms": "Ta6–O5", "group": "O(Ta), which leaves", "length_ang": 1.892, "bond_order": 0.98, "charge": -0.84, "hydrogen_bonds_accepted": 0}, {"atoms": "Ta6–O7", "group": "OH", "length_ang": 1.948, "bond_order": 0.85, "charge": -0.85, "hydrogen_bonds_accepted": 0, "angle_from_the_leaving_atom": 113}, {"atoms": "Ta6–O8", "group": "OH", "length_ang": 1.949, "bond_order": 0.85, "charge": -0.85, "hydrogen_bonds_accepted": 0, "angle_from_the_leaving_atom": 114}, {"atoms": "Ta6–O9", "group": "O", "length_ang": 1.77, "bond_order": 1.68, "charge": -0.83, "hydrogen_bonds_accepted": 0, "angle_from_the_leaving_atom": 105}, {"atoms": "Ta6–F10", "group": "F", "length_ang": 2.655, "bond_order": 0.11, "charge": -0.6, "hydrogen_bonds_accepted": 2, "angle_from_the_leaving_atom": 79}], "other_changing_bonds": [{"atoms": "F10–H19", "length_ang": 1.169, "bond_order": 0.38}, {"atoms": "F11–H19", "length_ang": 1.115, "bond_order": 0.43}]}, {"point": "intermediate 1", "what": "an intermediate with the bond whole, and a new group other than water on the metal", "molecules": "Ta₂H₉O₉F + F⁻", "free_energy_at_25_C_kJ_per_mol": {"ωB97M-V": -91.9, "PBE0-D3(BJ)": -72.7, "r²SCAN-D4": -97.3, "LC-ωPBE-D3(BJ)": -91.1, "ωB97M-V in C-PCM": -146.3}, "energy_without_thermal_terms_by_ωB97M-V_kJ_per_mol": -167.0, "centre": "Ta6", "centre's_charge": 2.02, "centre's_neighbours": [{"atoms": "Ta6–O5", "group": "O(Ta), which leaves", "length_ang": 1.911, "bond_order": 0.94, "charge": -0.81, "hydrogen_bonds_accepted": 0}, {"atoms": "Ta6–O7", "group": "OH₂", "length_ang": 2.205, "bond_order": 0.37, "charge": -0.74, "hydrogen_bonds_accepted": 0, "angle_from_the_leaving_atom": 83}, {"atoms": "Ta6–O8", "group": "OH", "length_ang": 1.959, "bond_order": 0.84, "charge": -0.84, "hydrogen_bonds_accepted": 0, "angle_from_the_leaving_atom": 165}, {"atoms": "Ta6–O9", "group": "OH", "length_ang": 1.999, "bond_order": 0.73, "charge": -0.83, "hydrogen_bonds_accepted": 1, "angle_from_the_leaving_atom": 85}, {"atoms": "Ta6–F10", "group": "F", "length_ang": 1.974, "bond_order": 0.61, "charge": -0.59, "hydrogen_bonds_accepted": 0, "angle_from_the_leaving_atom": 94}, {"atoms": "Ta6–O13", "group": "OH", "length_ang": 1.936, "bond_order": 0.89, "charge": -0.81, "hydrogen_bonds_accepted": 0, "angle_from_the_leaving_atom": 99}]}, {"point": "saddle 2", "what": "Between the two ends of its descents, Ta6–F11 forms.", "unstable_mode_per_cm": "61i", "that_mode_mostly_changes": ["Ta6–F11"], "free_energy_at_25_C_kJ_per_mol": {"ωB97M-V": -81.8, "PBE0-D3(BJ)": -62.5, "r²SCAN-D4": -87.5, "LC-ωPBE-D3(BJ)": -80.0, "ωB97M-V in C-PCM": -132.3}, "energy_without_thermal_terms_by_ωB97M-V_kJ_per_mol": -163.7, "centre": "Ta6", "centre's_charge": 1.96, "centre's_neighbours": [{"atoms": "Ta6–O5", "group": "O(Ta), which leaves", "length_ang": 1.993, "bond_order": 0.69, "charge": -0.81, "hydrogen_bonds_accepted": 0}, {"atoms": "Ta6–O7", "group": "OH", "length_ang": 2.042, "bond_order": 0.61, "charge": -0.86, "hydrogen_bonds_accepted": 1, "angle_from_the_leaving_atom": 82}, {"atoms": "Ta6–O8", "group": "OH", "length_ang": 1.956, "bond_order": 0.85, "charge": -0.88, "hydrogen_bonds_accepted": 0, "angle_from_the_leaving_atom": 92}, {"atoms": "Ta6–O9", "group": "O", "length_ang": 1.771, "bond_order": 1.67, "charge": -0.84, "hydrogen_bonds_accepted": 0, "angle_from_the_leaving_atom": 102}, {"atoms": "Ta6–F10", "group": "F", "length_ang": 1.981, "bond_order": 0.59, "charge": -0.61, "hydrogen_bonds_accepted": 0, "angle_from_the_leaving_atom": 156}, {"atoms": "Ta6–F11", "group": "F", "length_ang": 3.174, "bond_order": 0.04, "charge": -0.7, "hydrogen_bonds_accepted": 2, "angle_from_the_leaving_atom": 78}]}, {"point": "intermediate 2", "what": "an intermediate with the bond whole, and a new group other than water on the metal", "molecules": "Ta₂H₉O₉F₂⁻", "free_energy_at_25_C_kJ_per_mol": {"ωB97M-V": -145.2, "PBE0-D3(BJ)": -112.8, "r²SCAN-D4": -141.9, "LC-ωPBE-D3(BJ)": -138.8, "ωB97M-V in C-PCM": -200.4}, "energy_without_thermal_terms_by_ωB97M-V_kJ_per_mol": -236.3, "centre": "Ta6", "centre's_charge": 2.04, "centre's_neighbours": [{"atoms": "Ta6–O5", "group": "O(Ta), which leaves", "length_ang": 1.896, "bond_order": 1.0, "charge": -0.82, "hydrogen_bonds_accepted": 0}, {"atoms": "Ta6–O7", "group": "OH", "length_ang": 2.033, "bond_order": 0.65, "charge": -0.84, "hydrogen_bonds_accepted": 1, "angle_from_the_leaving_atom": 87}, {"atoms": "Ta6–O8", "group": "OH", "length_ang": 1.972, "bond_order": 0.81, "charge": -0.86, "hydrogen_bonds_accepted": 0, "angle_from_the_leaving_atom": 98}, {"atoms": "Ta6–O9", "group": "OH", "length_ang": 1.995, "bond_order": 0.73, "charge": -0.83, "hydrogen_bonds_accepted": 1, "angle_from_the_leaving_atom": 89}, {"atoms": "Ta6–F10", "group": "F", "length_ang": 1.995, "bond_order": 0.57, "charge": -0.62, "hydrogen_bonds_accepted": 0, "angle_from_the_leaving_atom": 169}, {"atoms": "Ta6–F11", "group": "F", "length_ang": 1.981, "bond_order": 0.6, "charge": -0.6, "hydrogen_bonds_accepted": 0, "angle_from_the_leaving_atom": 98}]}, {"point": "saddle 3", "what": "Between the two ends of its descents, Ta6–O5 breaks.", "unstable_mode_per_cm": "75i", "that_mode_mostly_changes": ["O5–Ta6"], "free_energy_at_25_C_kJ_per_mol": {"ωB97M-V": -75.3, "PBE0-D3(BJ)": -49.0, "r²SCAN-D4": -74.9, "LC-ωPBE-D3(BJ)": -66.2, "ωB97M-V in C-PCM": -111.0}, "energy_without_thermal_terms_by_ωB97M-V_kJ_per_mol": -168.3, "centre": "Ta6", "centre's_charge": 2.0, "centre's_neighbours": [{"atoms": "Ta6–O5", "group": "O(Ta), which leaves", "length_ang": 3.236, "bond_order": 0.03, "charge": -0.79, "hydrogen_bonds_accepted": 1}, {"atoms": "Ta6–O7", "group": "OH", "length_ang": 1.945, "bond_order": 0.87, "charge": -0.85, "hydrogen_bonds_accepted": 0, "angle_from_the_leaving_atom": 58}, {"atoms": "Ta6–O8", "group": "OH", "length_ang": 2.025, "bond_order": 0.65, "charge": -0.85, "hydrogen_bonds_accepted": 1, "angle_from_the_leaving_atom": 85}, {"atoms": "Ta6–O9", "group": "O", "length_ang": 1.763, "bond_order": 1.71, "charge": -0.81, "hydrogen_bonds_accepted": 0, "angle_from_the_leaving_atom": 163}, {"atoms": "Ta6–F10", "group": "F", "length_ang": 1.994, "bond_order": 0.56, "charge": -0.59, "hydrogen_bonds_accepted": 1, "angle_from_the_leaving_atom": 87}, {"atoms": "Ta6–F11", "group": "F", "length_ang": 1.974, "bond_order": 0.6, "charge": -0.6, "hydrogen_bonds_accepted": 0, "angle_from_the_leaving_atom": 75}]}, {"point": "the products' complex", "molecules": "TaH₅O₄F₂ + TaH₄O₅⁻", "free_energy_at_25_C_kJ_per_mol": {"ωB97M-V": -97.0, "PBE0-D3(BJ)": -75.0, "r²SCAN-D4": -99.8, "LC-ωPBE-D3(BJ)": -93.2, "ωB97M-V in C-PCM": -144.4}, "energy_without_thermal_terms_by_ωB97M-V_kJ_per_mol": -182.2, "centre": "Ta6", "centre's_charge": 2.06, "centre's_neighbours": [{"atoms": "Ta6–O5", "group": "OH(Ta), which leaves", "length_ang": 4.126, "bond_order": 0, "charge": -0.83, "hydrogen_bonds_accepted": 1}, {"atoms": "Ta6–O7", "group": "OH", "length_ang": 1.916, "bond_order": 0.96, "charge": -0.83, "hydrogen_bonds_accepted": 0}, {"atoms": "Ta6–O8", "group": "OH", "length_ang": 1.902, "bond_order": 0.99, "charge": -0.81, "hydrogen_bonds_accepted": 0}, {"atoms": "Ta6–O9", "group": "OH", "length_ang": 1.934, "bond_order": 0.9, "charge": -0.81, "hydrogen_bonds_accepted": 0}, {"atoms": "Ta6–F10", "group": "F", "length_ang": 1.978, "bond_order": 0.6, "charge": -0.59, "hydrogen_bonds_accepted": 0}, {"atoms": "Ta6–F11", "group": "F", "length_ang": 1.982, "bond_order": 0.6, "charge": -0.6, "hydrogen_bonds_accepted": 0}, {"atoms": "Ta6–O13", "group": "OH₂", "length_ang": 2.238, "bond_order": 0.33, "charge": -0.73, "hydrogen_bonds_accepted": 0}]}], "barrier": {"at_25_C_kJ_per_mol": {"ωB97M-V": 69.9, "PBE0-D3(BJ)": 63.7, "r²SCAN-D4": 67.0, "LC-ωPBE-D3(BJ)": 72.6, "ωB97M-V in C-PCM": 89.4}, "range_over_the_methods_kJ_per_mol": 25.7, "that_range_as_percent_of_ωB97M-V's_barrier": 37, "by_ωB97M-V_it_runs": "from intermediate 2 to saddle 3", "its_parts_by_ωB97M-V_kJ_per_mol": {"energy_in_a_vacuum": 129.6, "the_continuum": -61.6, "zero_point_energy": 1.7, "thermal_enthalpy": -1.7, "minus_T_times_entropy": 2.0}, "the_same_rise_by_the_structures'_B3LYP-D4_kJ_per_mol": 68.1}, "rates": [{"celsius": 25, "barrier_by_ωB97M-V_kJ_per_mol": 69.9, "log10_of_the_rate_per_second_with_1_mol_per_L_of_etchant": {"ωB97M-V": 0.5, "PBE0-D3(BJ)": 1.6, "r²SCAN-D4": 1.1, "LC-ωPBE-D3(BJ)": 0.1, "ωB97M-V in C-PCM": -2.9}}, {"celsius": 80, "barrier_by_ωB97M-V_kJ_per_mol": 70.5, "log10_of_the_rate_per_second_with_1_mol_per_L_of_etchant": {"ωB97M-V": 2.4, "PBE0-D3(BJ)": 3.4, "r²SCAN-D4": 2.9, "LC-ωPBE-D3(BJ)": 2.0, "ωB97M-V in C-PCM": -0.4}}], "another_path": {"mechanism": "binding first: the metal takes a new group, beside its waters or in place of one, and the bond breaks afterwards", "points": ["the reactants' complex", "saddle 1", "intermediate 1", "saddle 2", "intermediate 2", {"point": "saddle 4", "what": "Between the two ends of its descents, H19 moves from O13 to O5.", "unstable_mode_per_cm": "1298i", "that_mode_mostly_changes": ["O13–H19", "O5–H19"], "free_energy_at_25_C_kJ_per_mol": {"ωB97M-V": -73.2, "PBE0-D3(BJ)": -47.1, "r²SCAN-D4": -81.7, "LC-ωPBE-D3(BJ)": -71.4, "ωB97M-V in C-PCM": -129.8}, "energy_without_thermal_terms_by_ωB97M-V_kJ_per_mol": -154.9, "centre": "Ta6", "centre's_charge": 2.05, "centre's_neighbours": [{"atoms": "Ta6–O5", "group": "OH(Ta), which leaves", "length_ang": 1.961, "bond_order": 0.79, "charge": -0.85, "hydrogen_bonds_accepted": 0}, {"atoms": "Ta6–O7", "group": "OH", "length_ang": 1.964, "bond_order": 0.83, "charge": -0.85, "hydrogen_bonds_accepted": 0, "angle_from_the_leaving_atom": 93}, {"atoms": "Ta6–O8", "group": "OH", "length_ang": 1.945, "bond_order": 0.89, "charge": -0.85, "hydrogen_bonds_accepted": 0, "angle_from_the_leaving_atom": 90}, {"atoms": "Ta6–O9", "group": "OH", "length_ang": 2.027, "bond_order": 0.67, "charge": -0.85, "hydrogen_bonds_accepted": 1, "angle_from_the_leaving_atom": 89}, {"atoms": "Ta6–F10", "group": "F", "length_ang": 1.984, "bond_order": 0.6, "charge": -0.6, "hydrogen_bonds_accepted": 0, "angle_from_the_leaving_atom": 176}, {"atoms": "Ta6–F11", "group": "F", "length_ang": 2.0, "bond_order": 0.57, "charge": -0.61, "hydrogen_bonds_accepted": 0, "angle_from_the_leaving_atom": 93}], "other_changing_bonds": [{"atoms": "O5–H19", "length_ang": 1.203, "bond_order": 0.41}, {"atoms": "O13–H19", "length_ang": 1.234, "bond_order": 0.39}]}, {"point": "intermediate 3", "what": "an intermediate with the bond whole, and a new group other than water on the metal", "molecules": "Ta₂H₉O₉F₂⁻", "free_energy_at_25_C_kJ_per_mol": {"ωB97M-V": -125.5, "PBE0-D3(BJ)": -92.6, "r²SCAN-D4": -122.0, "LC-ωPBE-D3(BJ)": -119.9, "ωB97M-V in C-PCM": -175.8}, "energy_without_thermal_terms_by_ωB97M-V_kJ_per_mol": -217.4, "centre": "Ta6", "centre's_charge": 2.07, "centre's_neighbours": [{"atoms": "Ta6–O5", "group": "OH(Ta), which leaves", "length_ang": 2.142, "bond_order": 0.46, "charge": -0.82, "hydrogen_bonds_accepted": 0}, {"atoms": "Ta6–O7", "group": "OH", "length_ang": 1.985, "bond_order": 0.75, "charge": -0.83, "hydrogen_bonds_accepted": 1, "angle_from_the_leaving_atom": 90}, {"atoms": "Ta6–O8", "group": "OH", "length_ang": 1.897, "bond_order": 1.02, "charge": -0.81, "hydrogen_bonds_accepted": 0, "angle_from_the_leaving_atom": 83}, {"atoms": "Ta6–O9", "group": "OH", "length_ang": 1.943, "bond_order": 0.89, "charge": -0.82, "hydrogen_bonds_accepted": 0, "angle_from_the_leaving_atom": 176}, {"atoms": "Ta6–F10", "group": "F", "length_ang": 1.963, "bond_order": 0.64, "charge": -0.57, "hydrogen_bonds_accepted": 0, "angle_from_the_leaving_atom": 89}, {"atoms": "Ta6–F11", "group": "F", "length_ang": 1.983, "bond_order": 0.59, "charge": -0.6, "hydrogen_bonds_accepted": 0, "angle_from_the_leaving_atom": 79}]}, {"point": "saddle 5", "what": "Between the two ends of its descents, Ta6–O5 breaks.", "unstable_mode_per_cm": "16i", "that_mode_mostly_changes": ["O5–Ta6"], "free_energy_at_25_C_kJ_per_mol": {"ωB97M-V": -82.3, "PBE0-D3(BJ)": -58.0, "r²SCAN-D4": -84.3, "LC-ωPBE-D3(BJ)": -76.2, "ωB97M-V in C-PCM": -123.7}, "energy_without_thermal_terms_by_ωB97M-V_kJ_per_mol": -171.6, "centre": "Ta6", "centre's_charge": 2.02, "centre's_neighbours": [{"atoms": "Ta6–O5", "group": "OH(Ta), which leaves", "length_ang": 3.413, "bond_order": 0, "charge": -0.83, "hydrogen_bonds_accepted": 1}, {"atoms": "Ta6–O7", "group": "OH", "length_ang": 1.942, "bond_order": 0.88, "charge": -0.86, "hydrogen_bonds_accepted": 0, "angle_from_the_leaving_atom": 52}, {"atoms": "Ta6–O8", "group": "OH", "length_ang": 2.019, "bond_order": 0.65, "charge": -0.86, "hydrogen_bonds_accepted": 1, "angle_from_the_leaving_atom": 82}, {"atoms": "Ta6–O9", "group": "O", "length_ang": 1.769, "bond_order": 1.68, "charge": -0.83, "hydrogen_bonds_accepted": 0, "angle_from_the_leaving_atom": 162}, {"atoms": "Ta6–F10", "group": "F", "length_ang": 1.992, "bond_order": 0.56, "charge": -0.58, "hydrogen_bonds_accepted": 1, "angle_from_the_leaving_atom": 84}, {"atoms": "Ta6–F11", "group": "F", "length_ang": 1.966, "bond_order": 0.62, "charge": -0.59, "hydrogen_bonds_accepted": 0, "angle_from_the_leaving_atom": 82}]}, "the products' complex"], "barrier_at_25_C_kJ_per_mol": {"ωB97M-V": 72.0, "PBE0-D3(BJ)": 65.7, "r²SCAN-D4": 60.1, "LC-ωPBE-D3(BJ)": 67.4, "ωB97M-V in C-PCM": 76.7}}, "net_reaction": {"about": "That bond's reaction with the neutral reagent, between separate molecules in the continuum with no explicit water, each at 1 mol/L but for water, which is pure. Against eight measured equilibria, ωB97M-V's net reactions are 28 kJ/mol (109%) too favourable for the four in which HF replaces a borate's OH, and 6 (47%) off on average for the rest. Against the NBS tables (Wagman et al., J. Phys. Chem. Ref. Data 11, Suppl. 2, 1982), ωB97M-V in SMD hydrates a lone HF 14 kJ/mol (43%) too weakly, and a water 4 kJ/mol (16%) too strongly, which by itself makes the side with HF too high.", "smiles": "F + [O]=[Ta]([OH])([OH])[O][Ta](=[O])([OH])[OH] >> [O]=[Ta]([OH])([OH])[F] + [O]=[Ta]([OH])([OH])[OH]", "free_energy_at_25_C_kJ_per_mol": {"ωB97M-V": -27.2, "PBE0-D3(BJ)": -24.6, "r²SCAN-D4": -29.8, "LC-ωPBE-D3(BJ)": -27.6, "CCSD(T)": -17.4, "ωB97M-V in C-PCM": -20.1}, "energy_without_thermal_terms_by_ωB97M-V_kJ_per_mol": -15.5}, "other_saddles_or_held_points": {"about": "These are the structures' own B3LYP-D4 energies, with no thermal terms, above the reactants' complex. None is on the paths above.", "list": [{"between": ["the products' complex", "an intermediate with the bond whole, and a new group other than water on the metal"], "is_a_saddle": false, "energy_kJ_per_mol": -36.2, "changing_bonds_ang": ["O–Ta 3.74"]}, {"between": ["intermediate 3", "an intermediate with the bond whole, and a new group other than water on the metal"], "is_a_saddle": true, "energy_kJ_per_mol": -27.3, "changing_bonds_ang": ["O–H 1.33", "O–H 1.47", "O–H 1.12", "O–H 1.05"]}, {"between": ["intermediate 3", "intermediate 1"], "is_a_saddle": true, "energy_kJ_per_mol": -6.4, "changing_bonds_ang": ["O–H 1.20", "Ta–F 2.65", "F–H 1.16"]}]}, "starts_in_the_search": 9447, "doubts": ["Some of these results are doubtful; see the notes after them."], "series": ["MO(OH)₂–OMO(OH)₂, in which what changes is the element M", "TaO(OH)₂–OTaO(OH)₂ with each etchant"], "structures_ang": {"the separate cluster": ["O -0.142 1.440 -2.378", "Ta -0.532 1.682 -0.681", "O -2.404 2.093 -0.513", "O 0.510 3.146 0.005", "O -0.118 0.062 0.274", "Ta 0.558 -1.716 0.570", "O 1.246 -2.305 -0.937", "O -0.866 -2.887 1.118", "O 1.922 -1.690 1.924", "H -3.028 2.115 -1.255", "H 1.171 3.635 -0.509", "H -1.169 -3.655 0.610", "H 2.852 -1.922 1.772"], "the reactants' complex": ["O 1.298 -1.478 -1.683", "Ta 1.028 -1.316 0.332", "O -0.414 -1.722 1.620", "O 1.682 -3.146 0.452", "O -0.056 0.164 -0.180", "Ta -1.371 1.594 0.098", "O -2.873 2.803 0.270", "O -2.225 0.363 1.349", "O -0.078 2.775 0.827", "F 2.208 1.976 1.510", "F 0.063 -0.163 -3.261", "O 2.410 -0.403 1.181", "O -1.597 1.601 -1.846", "H -1.025 0.993 -2.359", "H 1.390 -4.002 0.109", "H -1.710 -0.456 1.542", "H 1.723 -2.274 -2.036", "H -3.828 2.885 0.151", "H 0.855 2.468 1.103", "H 2.347 0.655 1.339", "H 0.604 -0.739 -2.593", "H -0.430 -2.577 2.075"], "saddle 1": ["O 1.650 1.599 -1.632", "Ta 0.412 1.751 -0.087", "O -0.476 1.292 1.604", "O 1.465 3.124 0.714", "O -0.542 0.172 -0.860", "Ta -1.201 -1.588 -1.081", "O 0.079 -2.955 -0.545", "O -3.052 -1.815 -0.517", "O -1.262 -1.833 -2.833", "F -1.206 -1.361 1.564", "F 0.964 -1.898 2.015", "O -0.870 3.008 -0.822", "O 1.913 0.233 0.732", "H 1.591 -0.558 1.235", "H 2.151 3.561 1.230", "H -3.753 -1.993 -1.164", "H 1.667 0.804 -2.183", "H 0.525 -2.891 0.320", "H -0.112 -1.652 1.856", "H -1.638 2.700 -1.325", "H 2.549 -0.096 0.078", "H -0.857 0.396 1.702"], "intermediate 1": ["O 1.133 1.715 2.029", "Ta 1.481 1.553 0.184", "O 2.376 -0.076 -0.354", "O 0.806 2.973 -1.012", "O -0.223 0.629 -0.212", "Ta -1.284 -0.890 -0.686", "O -1.115 -1.334 1.468", "O -2.143 -2.649 -0.743", "O 0.461 -1.814 -0.993", "F -2.989 -0.065 -0.130", "F -0.551 0.327 3.165", "O 3.170 2.517 0.217", "O -1.643 -0.433 -2.533", "H -0.078 2.828 -1.381", "H 3.800 2.843 -0.440", "H -1.852 -3.521 -0.441", "H 0.429 1.148 2.533", "H -0.891 -0.623 2.197", "H 1.780 -0.832 -0.615", "H 0.520 -2.761 -1.181", "H -1.442 0.434 -2.918", "H -1.745 -1.967 1.844"], "saddle 2": ["O 2.512 0.655 -1.567", "Ta 0.627 0.235 -1.490", "O -1.502 -0.453 -1.328", "O -0.017 1.706 -2.582", "O 0.207 1.005 0.187", "Ta -0.623 1.115 1.995", "O -2.186 0.218 1.036", "O 1.084 0.764 2.885", "O -0.913 2.855 2.149", "F -1.576 0.429 3.591", "F 0.817 -1.712 2.083", "O 0.657 -1.040 -2.956", "O 1.003 -1.519 -0.282", "H -1.880 -0.274 -0.397", "H -0.329 2.541 -2.202", "H 1.267 -0.201 2.763", "H 2.963 1.184 -0.891", "H -1.683 -1.380 -1.550", "H 1.257 -2.361 -0.687", "H 0.247 -1.902 -3.115", "H -2.856 -0.240 1.564", "H 0.922 -1.623 0.794"], "intermediate 2": ["O -1.377 2.584 -1.575", "Ta -0.634 1.836 -0.151", "O -2.213 0.286 0.186", "O -1.670 2.785 1.248", "O 0.212 0.222 -0.965", "Ta 0.738 -1.600 -0.928", "O -1.093 -1.995 -0.139", "O 2.427 -1.425 -1.931", "O 1.641 -1.256 0.818", "F 1.095 -3.530 -0.571", "F -0.039 -2.138 -2.669", "O 1.029 2.872 -0.021", "O 0.267 0.791 1.814", "H -2.735 0.354 1.000", "H -1.640 2.480 2.166", "H 2.545 -1.732 -2.841", "H 2.047 -1.970 1.330", "H -1.891 -0.676 0.097", "H 0.867 0.027 1.586", "H 1.194 3.575 -0.667", "H -1.532 -2.855 -0.206", "H 0.762 1.364 2.418"], "saddle 3": ["O -1.199 0.179 -1.160", "Ta -0.872 -0.945 0.429", "O -1.806 -2.561 -0.193", "O -0.225 1.049 1.225", "O 0.794 -1.524 0.192", "Ta 2.615 0.630 -1.396", "O 3.193 -0.188 0.271", "O 1.600 2.023 -0.333", "O 3.986 1.563 -1.993", "F 1.091 0.813 -2.669", "F 2.857 -1.077 -2.358", "O -1.122 -1.261 2.373", "O -3.065 -0.015 0.781", "H 2.482 -0.796 0.580", "H 0.137 1.017 2.125", "H 1.245 2.785 -0.815", "H 0.484 1.482 0.639", "H -0.447 0.397 -1.743", "H -2.775 -2.560 -0.206", "H -1.723 -0.743 2.926", "H -3.559 0.232 -0.017", "H -3.690 -0.502 1.342"], "the products' complex": ["O 1.962 0.027 0.976", "Ta 0.822 1.226 1.651", "O 1.866 2.891 1.517", "O 1.042 1.342 3.628", "O -0.767 0.036 1.953", "Ta -0.523 -1.741 -1.762", "O 1.235 -1.107 -1.342", "O -1.066 -1.776 0.060", "O -0.078 -3.601 -2.051", "F -0.226 -1.125 -3.618", "F -2.374 -2.120 -2.362", "O -0.347 1.958 0.144", "O -1.276 0.364 -1.661", "H 1.501 3.759 1.745", "H 0.604 0.662 4.160", "H -0.998 -1.101 0.796", "H 0.805 -3.963 -1.882", "H 1.552 -0.712 -0.484", "H -1.607 0.402 2.268", "H 0.014 2.738 -0.302", "H -0.915 0.989 -0.937", "H -1.224 0.851 -2.498"], "saddle 4": ["O -1.043 -1.928 0.463", "Ta -0.624 -0.323 1.541", "O 1.229 -0.651 1.749", "O -0.735 1.373 2.493", "O -0.051 0.710 -0.293", "Ta 1.184 0.304 -1.762", "O -0.042 0.988 -3.135", "O 0.560 -1.538 -1.777", "O 2.635 -0.057 -0.394", "F 2.476 -0.224 -3.170", "F 1.972 2.142 -1.766", "O -1.405 -1.258 3.069", "O -2.255 0.577 0.395", "H -1.932 -2.234 0.231", "H -1.528 1.911 2.629", "H -0.048 -1.821 -1.054", "H 3.322 0.607 -0.239", "H 1.882 -0.446 1.012", "H -1.248 0.826 -0.274", "H -1.535 -0.775 3.899", "H -0.011 1.873 -3.525", "H -2.803 -0.058 -0.092"], "intermediate 3": ["O -2.614 -2.293 0.278", "Ta -1.314 -1.479 -0.608", "O 0.437 -0.362 -1.821", "O -1.838 -2.046 -2.424", "O -0.289 -0.534 1.061", "Ta 0.766 1.275 1.507", "O 1.972 0.966 -0.038", "O -0.563 2.058 0.404", "O 1.715 2.879 2.058", "F -0.243 1.412 3.185", "F 1.877 -0.048 2.482", "O 0.127 -2.833 -0.371", "O -2.097 0.390 -0.814", "H 0.114 0.291 -2.461", "H -1.296 -1.781 -3.182", "H -3.024 0.477 -0.548", "H 2.437 3.279 1.550", "H 1.062 0.134 -1.227", "H -1.232 1.504 -0.117", "H 1.045 -2.603 -0.573", "H 2.847 0.565 0.077", "H 0.111 -1.249 1.582"], "saddle 5": ["O -1.391 0.081 -1.411", "Ta -1.609 -0.703 0.347", "O -2.618 -2.192 -0.377", "O -0.514 1.140 1.118", "O 0.270 -1.382 0.144", "Ta 2.455 0.757 -1.371", "O 2.056 -1.078 -1.866", "O 1.717 2.035 0.007", "O 3.691 1.412 -2.454", "F 0.832 1.358 -2.357", "F 3.628 0.157 0.088", "O -1.471 -1.380 2.202", "O -3.151 0.360 0.917", "H 1.361 -1.422 -1.245", "H 0.332 1.465 0.680", "H 2.308 2.286 0.734", "H -1.070 1.923 1.251", "H -0.639 0.547 -1.826", "H 0.797 -1.631 0.916", "H -0.710 -1.823 2.600", "H -3.224 0.924 1.700", "H -3.051 -2.837 0.203"]}, "notes_on_the_results": {"doubts": ["For saddle 5: the surface is so flat that the vibrations don't confirm it as a saddle."]}, "run_times": ["search by a learned potential (OrbMol-v2) plus a model of solvation, 6 runs (9 to 22 atoms): 114 to 1,440 s each on 16 vCPUs (AMD EPYC, Intel Xeon).", "convergence of saddles, with the descents to their ends, by B3LYP-D4 in C-PCM water, in PySCF, 13 runs (22 atoms): 260 to 1,942 s each on 8 vCPUs (AMD EPYC, Intel Xeon).", "relaxation of the lowest candidates by B3LYP-D4 in C-PCM water, in PySCF, 9 runs (13 to 22 atoms): 449 to 791 s each on 8 vCPUs (AMD EPYC, Intel Xeon).", "vibrations by B3LYP-D4 in C-PCM water, in PySCF, 12 runs (13 to 22 atoms): 232 to 1,378 s each on 16 vCPUs (AMD EPYC, Intel Xeon).", "def2-TZVPD single points in PySCF, in four functionals in SMD water, and in ωB97M-V also in C-PCM and a vacuum, 21 runs (22 atoms): 488 to 919 s each on 8 vCPUs (AMD EPYC, Intel Xeon).", "relaxation of the lowest candidates by B3LYP-D4 in C-PCM water, in PySCF, 6 runs (2 to 9 atoms): 12 to 116 s each on 4 vCPUs (AMD EPYC).", "vibrations by B3LYP-D4 in C-PCM water, in PySCF, 6 runs (2 to 9 atoms): 7 to 147 s each on 4 vCPUs (AMD EPYC, Intel Xeon).", "def2-TZVPD single points in PySCF, in four functionals in SMD water, and in ωB97M-V also in C-PCM and a vacuum, 6 runs (2 to 13 atoms): 11 to 359 s each on 4 vCPUs (AMD EPYC).", "search by a learned potential (OrbMol-v2) plus a model of solvation, 3 runs (2 to 8 atoms): 11 to 170 s each on 4 vCPUs (AMD EPYC)."]}